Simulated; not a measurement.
{"formula": "Hf3ZrN2", "space_group": "P-3m1", "property": "band gap", "method": {"name": "HSE06, without phonons or spin–orbit coupling", "program": "dft", "known_error": "In our tests HSE06 closed several narrow gaps, of up to 0.3 eV, and an optical one of 0.75 eV. A zero can also be false where the real crystal has a lower symmetry."}, "notes": ["The calculation keeps the crystal's symmetry, so it could miss a gap that needs orbitals or charges to order, or atoms to pair."], "structure": {"cell": {"a": 6.478, "c": 5.189}, "sites": [["Hf", "6i", 0.1675, 0.8325, 0.2419], ["Zr", "2d", "1/3", "2/3", 0.7422], ["N", "1a", 0, 0, 0], ["N", "3e", 0.5, 0, 0]], "relaxed_in": "r²SCAN", "starting_structure": "a calculated one from the Alexandria database"}, "values": {"band_gap_eV": 0.0}, "ground_state": {"method": "r²SCAN", "program": "dft", "energy_above_hull_meV_per_atom": 8, "band_gap_eV": 0.0, "band_gap_with_spin_orbit_eV": 0.0, "magnetic_order": "none"}, "run_times": {"this_property": ["HSE06 single point with band energies (12 atoms, 150 k-points, bands at 10 k-points): 75 s on 16 vCPUs (AMD EPYC)."]}}